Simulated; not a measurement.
{"formula": "La2ZnRhO6", "space_group": "P2_1/c", "property": "phonon spectrum", "method": {"name": "harmonic phonons by finite displacements in r²SCAN", "program": "The DFT code for the forces and phonopy 4.13 for the interpolation, with our own scripts for the force constants and sums", "known_error": "In our tests on crystals that r²SCAN makes magnetic metals, the highest optical frequency at Γ, without any longitudinal shift, was typically 4% from the measured one and at worst 19% (12 crystals), but it gave a stable ferromagnet (hcp Co) a large imaginary mode in two programs."}, "notes": ["The force constants are from frozen waves at 8 distinct wavevectors, on a superlattice that is at least 11 Å across.", "The electrons are smeared by 0.15 eV, which weakens any anomaly that comes from the Fermi surface.", "The sums over the modes are given whether or not the crystal survives to each temperature, and leave out anharmonicity, thermal expansion, the electrons' part and the spins' part.", "The k-points can move a metal's low modes far: in our tests a denser mesh raised one by half in one metal, and made a large imaginary one real in another.", "The spectrum is that of this magnetic state, and weak moments that the real metal lacks could hide an instability.", "An instability that the Fermi surface causes between the calculated wavevectors could be missed, as could a weak one to a uniform strain.", "The Debye temperature is that of a Debye spectrum with the same mean frequency, and can lie far from the usual one, which rests on the sound waves.", "The dispersion's lines are in the reciprocal axes of the conventional cell, and run from Γ up to the wave that doubles the primitive cell. A point with * is interpolated, which is least sure for the lowest branches, and can make a real mode imaginary.", "Wavevectors q are in the reciprocal axes of the conventional cell.", "The remaining notes are on the crystal's structure and ground state.", "r²SCAN can choose the wrong magnetic order, or give one to a crystal that really has none."], "caution": "Some of these results are doubtful; see the notes after them.", "structure": {"cell": {"a": 5.586, "b": 5.672, "c": 9.612, "beta": 125.11}, "sites": [["La", "4e", 0.2369, 0.0471, 0.7486], ["Zn", "2a", 0, 0, 0], ["Rh", "2d", 0.5, 0, 0.5], ["O", "4e", 0.1604, 0.2066, 0.4527], ["O", "4e", 0.2572, 0.7153, 0.4559], ["O", "4e", 0.3394, 0.0186, 0.2549]], "relaxed_in": "r²SCAN", "starting_structure": "a measured one from the Crystallography Open Database"}, "values": {"has_imaginary_modes": false, "highest_frequency_cm-1": 651, "optical_frequencies_at_gamma_cm-1": [76, 89, 93, 111, 116, 131, 135, 137, 138, 141, 146, 149, 151, 154, 162, 177, 194, 198, 199, 202, 209, 218, 225, 226, 240, 263, 272, 285, 288, 295, 298, 311, 328, 335, 350, 355, 370, 374, 376, 388, 391, 393, 427, 431, 438, 478, 486, 503, 508, 520, 525, 536, 536, 553, 575, 610, 642], "frequencies_at_zone_boundary_cm-1": {"q = (0, 0, 1/2)": [57, 57, 62, 62, 105, 105, 110, 110, 122, 122, 132, 132, 142, 142, 147, 147, 179, 179, 187, 187, 193, 193, 205, 205, 214, 214, 228, 228, 263, 263, 285, 285, 303, 303, 317, 317, 340, 340, 366, 366, 379, 379, 398, 398, 420, 420, 429, 429, 479, 479, 501, 501, 522, 522, 534, 534, 559, 559, 642, 642], "q = (1/2, 1/2, 1/2)": [62, 62, 76, 76, 93, 93, 104, 104, 110, 110, 132, 132, 137, 137, 151, 151, 166, 166, 189, 189, 209, 209, 218, 218, 218, 218, 231, 231, 267, 267, 277, 277, 312, 312, 320, 320, 340, 340, 355, 355, 364, 364, 385, 385, 427, 427, 436, 436, 498, 498, 507, 507, 528, 528, 548, 548, 567, 567, 618, 618], "q = (1/2, 1/2, 0)": [65, 65, 76, 76, 90, 90, 95, 95, 114, 114, 121, 121, 149, 149, 164, 164, 184, 184, 192, 192, 194, 194, 210, 210, 214, 214, 224, 224, 258, 258, 288, 288, 307, 307, 323, 323, 327, 327, 365, 365, 372, 372, 379, 379, 421, 421, 442, 442, 494, 494, 499, 499, 537, 537, 549, 549, 563, 563, 626, 626], "q = (0, 1/2, 1/2)": [72, 72, 76, 76, 90, 90, 93, 93, 114, 114, 122, 122, 163, 163, 174, 174, 180, 180, 187, 187, 197, 197, 205, 205, 205, 205, 226, 226, 259, 259, 278, 278, 301, 301, 328, 328, 341, 341, 366, 366, 370, 370, 392, 392, 423, 423, 438, 438, 476, 476, 486, 486, 525, 525, 540, 540, 566, 566, 651, 651], "q = (1/2, 0, 1/2)": [72, 72, 76, 76, 87, 87, 104, 104, 118, 118, 129, 129, 142, 142, 164, 164, 182, 182, 184, 184, 197, 197, 205, 205, 210, 210, 222, 222, 257, 257, 288, 288, 308, 308, 317, 317, 329, 329, 353, 353, 373, 373, 388, 388, 429, 429, 433, 433, 480, 480, 503, 503, 534, 534, 548, 548, 559, 559, 639, 639], "q = (0, 1/2, 0)": [75, 75, 78, 78, 94, 94, 101, 101, 116, 116, 120, 120, 136, 136, 172, 172, 178, 178, 189, 189, 200, 200, 204, 204, 214, 214, 228, 228, 264, 264, 274, 274, 304, 304, 320, 320, 346, 346, 369, 369, 376, 376, 388, 388, 416, 416, 439, 439, 478, 478, 492, 492, 534, 534, 542, 542, 558, 558, 641, 641], "q = (1/2, 0, 0)": [76, 78, 84, 84, 90, 94, 98, 101, 105, 115, 116, 116, 161, 168, 169, 176, 178, 182, 182, 183, 188, 191, 200, 202, 208, 211, 223, 225, 260, 267, 281, 293, 298, 299, 311, 317, 322, 329, 357, 364, 375, 379, 384, 385, 420, 434, 435, 440, 470, 478, 501, 506, 523, 533, 539, 545, 567, 573, 648, 648]}, "dispersion_cm-1": {"(ζ, 0, 0)": {"ζ = 0": [0, 0, 0, 76, 89, 93, 111, 115, 131, 135, 137, 138, 141, 146, 149, 151, 154, 162, 177, 194, 198, 199, 202, 209, 218, 225, 226, 240, 263, 272, 285, 288, 295, 298, 311, 328, 335, 350, 355, 370, 374, 376, 388, 391, 393, 427, 431, 438, 478, 486, 503, 508, 520, 525, 536, 536, 553, 575, 610, 642], "ζ = 1/4*": [53, 54, 78, 84, 90, 93, 107, 111, 116, 116, 126, 135, 140, 151, 153, 159, 166, 169, 185, 186, 194, 204, 205, 208, 213, 220, 221, 233, 260, 266, 284, 293, 299, 302, 306, 317, 330, 336, 363, 365, 373, 376, 381, 390, 420, 424, 431, 438, 476, 489, 490, 506, 526, 535, 539, 541, 558, 564, 633, 644], "ζ = 1/2": [76, 78, 84, 84, 90, 94, 98, 101, 105, 115, 116, 116, 161, 168, 169, 176, 178, 182, 182, 183, 188, 191, 200, 202, 208, 211, 223, 225, 260, 267, 281, 293, 298, 299, 311, 317, 322, 329, 357, 364, 375, 379, 384, 385, 420, 434, 435, 440, 470, 478, 501, 506, 523, 533, 539, 545, 567, 573, 648, 648]}, "(0, ζ, 0)": {"ζ = 0": [0, 0, 0, 76, 89, 93, 111, 115, 131, 135, 137, 138, 141, 146, 149, 151, 154, 162, 177, 194, 198, 199, 202, 209, 218, 225, 226, 240, 263, 272, 285, 288, 295, 298, 311, 328, 335, 350, 355, 370, 374, 376, 388, 391, 393, 427, 431, 438, 478, 486, 503, 508, 520, 525, 536, 536, 553, 575, 610, 642], "ζ = 1/4*": [42, 46, 62, 80, 92, 98, 106, 110, 124, 126, 129, 129, 138, 140, 154, 161, 161, 167, 191, 195, 196, 198, 208, 213, 213, 219, 222, 237, 262, 271, 278, 287, 296, 303, 308, 320, 347, 350, 368, 369, 374, 376, 382, 392, 394, 428, 435, 440, 480, 484, 484, 501, 530, 530, 535, 543, 553, 569, 624, 644], "ζ = 1/2": [75, 75, 78, 78, 94, 94, 101, 101, 116, 116, 120, 120, 136, 136, 172, 172, 178, 178, 189, 189, 200, 200, 204, 204, 214, 214, 228, 228, 264, 264, 274, 274, 304, 304, 320, 320, 346, 346, 369, 369, 376, 376, 388, 388, 416, 416, 439, 439, 478, 478, 492, 492, 534, 534, 542, 542, 558, 558, 641, 641]}, "(0, 0, ζ)": {"ζ = 0": [0, 0, 0, 76, 89, 93, 111, 115, 131, 135, 137, 138, 141, 146, 149, 151, 154, 162, 177, 194, 198, 199, 202, 209, 218, 225, 226, 240, 263, 272, 285, 288, 295, 298, 311, 328, 335, 350, 355, 370, 374, 376, 388, 391, 393, 427, 431, 438, 478, 486, 503, 508, 520, 525, 536, 536, 553, 575, 610, 642], "ζ = 1/4*": [30, 34, 62, 76, 81, 93, 111, 117, 125, 130, 136, 139, 140, 142, 150, 152, 161, 171, 180, 190, 197, 204, 204, 206, 211, 222, 224, 235, 264, 268, 282, 287, 299, 303, 306, 330, 335, 345, 359, 371, 374, 382, 390, 395, 401, 426, 429, 436, 477, 491, 496, 504, 521, 524, 535, 535, 555, 564, 627, 644], "ζ = 1/2": [57, 57, 62, 62, 105, 105, 110, 110, 122, 122, 132, 132, 142, 142, 147, 147, 179, 179, 187, 187, 193, 193, 205, 205, 214, 214, 228, 228, 263, 263, 285, 285, 303, 303, 317, 317, 340, 340, 366, 366, 379, 379, 398, 398, 420, 420, 429, 429, 479, 479, 501, 501, 522, 522, 534, 534, 559, 559, 642, 642]}}, "density_of_states": {"bin_width_cm-1": 40, "percent_of_modes": [0, 5, 11, 9, 11, 11, 4, 7, 6, 9, 6, 2, 6, 8, 2, 2, 2]}, "mean_frequency_cm-1": 294, "mean_frequency_by_element_cm-1": {"La": 123, "Zn": 181, "Rh": 254, "O": 377}, "debye_temperature_of_the_mean_frequency_K": 565, "widest_gap_cm-1": 35, "branch_groups": [{"branches": 28, "range_cm-1": [0, 240], "kinetic_energy_percent": {"La": 41, "O": 24, "Zn": 21, "Rh": 14}}, {"branches": 20, "range_cm-1": [249, 446], "kinetic_energy_percent": {"O": 91}}, {"branches": 4, "range_cm-1": [470, 509], "kinetic_energy_percent": {"O": 91}}, {"branches": 6, "range_cm-1": [518, 575], "kinetic_energy_percent": {"O": 93}}, {"branches": 2, "range_cm-1": [610, 651], "kinetic_energy_percent": {"O": 93}}], "zero_point_energy_meV_per_atom": 54.7, "vibrational_free_energy_meV_per_atom": {"50 K": 55, "100 K": 53, "200 K": 41, "298 K": 21, "600 K": -77, "1000 K": -266}, "vibrational_entropy_J_per_K_mol_atoms": {"50 K": 1.7, "100 K": 6.2, "200 K": 15.5, "298 K": 23.0, "600 K": 38.7, "1000 K": 51.0}, "isochoric_heat_capacity_J_per_K_mol_atoms": {"50 K": 3.8, "100 K": 9.6, "200 K": 17.2, "298 K": 20.6, "600 K": 23.7, "1000 K": 24.5}, "isochoric_specific_heat_at_298_K_J_per_g_K": 0.38, "mean_on_site_force_constant_N_per_m": {"La": 155, "Zn": 138, "Rh": 514, "O": 152}, "rms_displacement_along_one_axis_at_298_K_Å": {"La": 0.076, "Zn": 0.074, "Rh": 0.057, "O": 0.087}, "rms_displacement_along_one_axis_at_0_K_Å": {"La": 0.034, "Zn": 0.04, "Rh": 0.03, "O": 0.058}, "rms_displacement_by_axis_at_298_K_Å": {"La": {"a": 0.077, "b": 0.078, "c": 0.075}, "Zn": {"a": 0.076, "b": 0.074, "c": 0.072}, "Rh": {"a": 0.056, "b": 0.058, "c": 0.058}, "O": {"a": 0.085, "b": 0.09, "c": 0.086}}}, "ground_state": {"method": "r²SCAN", "program": "dft", "energy_above_hull_meV_per_atom": 0, "magnetic_order": "ferromagnetic", "kind_of_order_is_decided_in_this_method": false}, "notes_on_the_results": {"notes": ["The zone's boundary is listed only where a wave doubles the cell. The softest mode there has 61% of its kinetic energy on La, 14% on Rh, 14% on O and 11% on Zn, and moves the atoms mostly along a. La moves furthest.", "It's calculated as a metal, without LO–TO splitting, so if the real crystal has a gap, the top of each band of modes may be too low.", "The forces are those of its calculated ferromagnetic order at 0 K.", "The remaining notes are on the crystal's structure and ground state.", "The magnetic order is undecided, since the lowest states are too close to rank with confidence.", "The gap depends on the order: in r²SCAN and on the same k-points, another state, with opposed spins and no net moment, has a gap of 0.30 eV.", "Without a U, the gap in r²SCAN of a compound with moments on an open d shell can be several times too narrow.", "The ground state leaves out spin–orbit coupling, which is strong on Rh, and can change or remove the moments, and with them the order and any gap."]}, "run_times": {"this_property": ["r²SCAN single point, 145 runs (spin-polarised): from 33 s (20 atoms, 192 k-points) to 4.5 min (40 atoms, 96 k-points) on 16 vCPUs (AMD EPYC), summing to 5.7 h.", "phonopy, phonon spectrum and thermal properties from given force constants (20 atoms): 3 s on 4 vCPUs (AMD EPYC).", "phonopy, phonon density of states from given force constants (20 atoms): 2 s on 4 vCPUs (AMD EPYC).", "phonopy, phonon dispersion from given force constants (20 atoms): 2 s on 4 vCPUs (AMD EPYC).", "Together these used 91 vCPU-hours."]}}